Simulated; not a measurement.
{"formula": "NaAcTc2O8", "space_group": "I-4", "property": "effective masses", "method": {"name": "r²SCAN without spin–orbit coupling or phonons, as the bare bands' conductivity masses, averaged over each edge's carriers at 300 K", "program": "The DFT code and BoltzTraP2 26.3.1"}, "notes": ["A carrier's mass is the harmonic mean over directions.", "The distance to the next band is the least at one k-point, among the states within 0.1 eV of the edge.", "A density-of-states mass is that of one band with both spins which would hold as many carriers.", "Spin–orbit coupling on its heavy atoms can change the masses markedly.", "The moments are held in their order, which a real crystal may have lost at 300 K. Another order, even of nearly the same energy, can halve or double a heavy mass.", "Values are capped at 50 mₑ. A heavier mass is only rough, and the interpolation's noise can make it far too light.", "Coordinates of k are in the reciprocal axes of the conventional cell.", "The remaining notes are on the crystal's structure and ground state.", "r²SCAN can choose the wrong magnetic order, or give one to a crystal that really has none."], "caution": "Some of these results are doubtful; see the notes after them.", "structure": {"cell": {"a": 5.424, "c": 11.856}, "sites": [["Na", "2a", 0, 0, 0], ["Ac", "2c", 0, 0.5, 0.25], ["Tc", "2b", 0, 0, 0.5], ["Tc", "2d", 0, 0.5, 0.75], ["O", "8g", 0.1413, 0.2385, 0.4214], ["O", "8g", 0.1358, 0.7455, 0.8262]], "relaxed_in": "r²SCAN", "starting_structure": "a calculated one from the Alexandria database"}, "values": {"electron_mass_mₑ": 2.5, "electron_masses_by_direction_mₑ": {"in the ab plane": 1.8, "along c": 13}, "electron_density_of_states_mass_mₑ": 2.0, "effective_density_of_conduction_states_at_300_K_per_cm3": 6.9e+19, "conduction_bottom_at": "Γ", "distance_to_the_next_conduction_band_of_its_spin_eV": 0.35, "distance_to_the_conduction_bottom_of_the_other_spin_eV": 0.07, "hole_mass_mₑ": 13, "hole_masses_by_direction_mₑ": {"in the ab plane": 9.7, "along c": "over 50"}, "hole_density_of_states_mass_mₑ": 12, "effective_density_of_valence_states_at_300_K_per_cm3": 9.8e+20, "valence_top_at": "near k = (0.3, 0.53, 0.06)", "distance_to_the_next_valence_band_of_its_spin_eV": 2.79, "distance_to_the_valence_top_of_the_other_spin_eV": 0.1}, "ground_state": {"method": "r²SCAN", "program": "dft", "energy_above_hull_meV_per_atom": 41, "magnetic_order": "ferrimagnetic"}, "notes_on_the_results": {"notes": ["Holes, whose edge lies at a point near k = (0.3, 0.53, 0.06): 9.67 mₑ in the ab plane and 62 along c, with a harmonic mean of 13.5. Their density-of-states mass, that of one band with both spins which would hold as many carriers as all their valleys do, is 11.5 mₑ. At the edge's own wavevector, the next band of its spin lies 3.11 eV lower. Among the states within 0.1 eV of the edge, that vertical distance falls to about 2.79 eV. The other spin's edge lies about 0.10 eV lower.", "HSE06 puts the valence top at zone-boundary point k = (0.5, 0.5, 0.5), so the holes' masses may differ from these.", "The gap of these bands, 0.15 eV, is well under HSE06's, 1.51, but HSE06 can overstate the gaps of such compounds, so either may be the nearer.", "The real crystal may be a metal, without these band edges.", "The remaining notes are on the crystal's structure and ground state.", "Its opposed Tc moments are equal, as in an antiferromagnet, and it counts as ferrimagnetic only because no symmetry relates their sites.", "Without a U, the gap in r²SCAN of a compound with moments on an open d shell can be several times too narrow."], "on_the_method": {"known_error": "We have no test on magnets or on bands as narrow as its holes', whose masses depend strongly on the functional, and whose real carriers often hop as small polarons."}}, "run_times": {"this_property": ["r²SCAN single point with band energies, 6 runs (12 atoms, 600 k-points, spin-polarised): from 40 s (bands at 1 k-point) to 2.0 min (bands at 273 k-points) on 16 vCPUs (Intel Xeon), summing to 7.6 min.", "BoltzTraP2, band interpolation and Boltzmann transport (12 atoms, 5 bands, 328 irreducible k-points): 4 s on 4 vCPUs (AMD EPYC).", "Together these used 2.0 vCPU-hours."]}}